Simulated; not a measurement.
{"formula": "BaAg", "space_group": "Cmcm", "property": "optical response and colour of a metal", "method": {"name": "r²SCAN", "program": "dft", "known_error": "In our tests on 21 metals, its reflectance near 633 nm missed the measured one by 4 percentage points in the median, but by 19 to 28 in copper, TiN and AuAl₂, and in an earlier test by 38 in VN."}, "notes": ["The spectrum is that of independent particles, without local fields or spin–orbit coupling. The free electrons' damping isn't calculated, but taken as 0.1 eV. The transitions between bands are smeared by 0.1 eV, and their lifetimes, which would smooth peaks and dips, are left out.", "A reflectance is a flat surface's at normal incidence, and the colour is that of its mirror reflection in daylight. They and ε are means over polarisations. The film is free-standing and has that mean ε, and the sunlight is AM1.5G. The sphere is far smaller than the wavelength, and a value for a range is a mean over photon energy.", "r²SCAN puts the filled d bands of Ag too high, so any transitions from them begin too low, in a true metal by some tenths of an eV.", "The lowest plasmon is taken as the first energy at which ε₁ rises through zero with an ε₂ under 2, or under 5 if that zero is sharp. The strongest peak of energy loss can lie far higher."], "structure": {"cell": {"a": 4.69, "b": 12.547, "c": 4.954}, "sites": [["Ba", "4c", 0, 0.1376, 0.25], ["Ag", "4c", 0, 0.4345, 0.25]], "relaxed_in": "r²SCAN", "starting_structure": "a calculated one from the Alexandria database"}, "values": {"unscreened_plasma_energy_of_free_electrons_eV": 3.71, "least_unscreened_plasma_energy_over_polarisations_eV": 2.96, "polarisation_of_plasmon_and_onset": "along c", "lowest_plasmon_eV": 7.38, "interband_onset_eV": null, "reflectance_percent": {"450 nm": 43, "550 nm": 49, "633 nm": 54, "650 nm": 55}, "permittivity_at_633_nm": {"ε1": -4.8, "ε2": 8.5}, "interband_ε2": {"0.5 eV": 26, "0.75 eV": 26, "1 eV": 26, "1.25 eV": 22, "1.5 eV": 13, "2 eV": 8.0, "3 eV": 5.2, "5 eV": 2.9}, "plasmonic_quality_−ε1/ε2_at_633_nm": 0.56, "colour_CIELAB": {"L*": 76, "a*": 1, "b*": 6, "C*": 6}, "sunlight_absorbed_by_an_opaque_piece_percent": 43, "daylight_through_a_10_nm_film_percent": 48, "width_of_hyperbolic_range_eV": 0.0, "absorption_of_a_small_sphere_in_water_um2_per_um3": {"400 to 700 nm": 39, "700 to 1350 nm": 8.2}, "mean_interband_ε2_from_800_to_2500_nm": 23}, "ground_state": {"method": "r²SCAN", "program": "dft", "energy_above_hull_meV_per_atom": 5, "magnetic_order": "none"}, "notes_on_the_results": {"notes": ["The free electrons' plasma energy is 3.71 eV (3.6 along a, 3.0 along b and 4.4 along c). The plasmon is given for light polarised along c, where the crystal conducts best. That polarisation's ε₁ first rises through zero at 4.13 eV, but with an ε₂ of 2.6 that is too damped to count as a plasmon. With such a loss a zero counts only if its width is under a fifth of its energy, and this one's width is 1.53 eV. The lowest zero that is sharp, or has little loss, is the plasmon at 7.38 eV. By axis, the lowest plasmons are: 7.25 eV (a zero at 4.18 eV is too damped) along a, 4.45 eV (a zero at 0.61 eV is too damped) along b and 7.38 eV (a zero at 4.13 eV is too damped) along c.", "Up to 8 eV, the mean ε₂ of the transitions between bands has a local peak of 3.5 at 5.6 eV. For light polarised along c, the ε₂ of the transitions between bands is already over 1 at 0.3 eV, the lowest energy that is looked at, so no onset is given. A clear window, in which it stays under 1 just above the plasmon, is looked for only where the plasmon lies under 5 eV.", "At 633 nm, depending on the polarisation, it reflects 56% along a, 50% along b and 58% along c, a contrast of 8 points.", "Between 0.5 and 5 eV, a small sphere of it in water absorbs with its most prominent peak at 3.80 eV, where its cross-section for each volume is 94 μm² per μm³ and ε is −2.4 + 2.7i for the polarisation that absorbs most. The sphere's plasmon needs ε₁ near −3.5 and a small ε₂.", "From 0.62 eV to 1.05 eV, ε₁ is negative for one polarisation and positive for another, and that is the widest of several such stretches. But to count as hyperbolic it has to be larger in size than ε₂ in both, and no such range is 0.05 eV wide. Within that stretch it comes nearest at 0.84 eV, where ε is −7.9 + 22i along a, 5.8 + 31i along b and −19 + 25i along c.", "The remaining notes are on the crystal's structure and ground state.", "The crystal lies 5 meV per atom above another structure of this formula, a measured one (COD 2105337) in space group Pnma."]}, "run_times": {"this_property": ["r²SCAN single point with independent-particle optics (4 atoms, 400 k-points, 100-point k-mesh for the optics, 79 bands, k·p interpolation between the k-points): 23 s on 4 vCPUs (AMD EPYC)."]}}